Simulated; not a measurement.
{"formula": "V2WMo", "space_group": "Fm-3m", "property": "Bader charges", "method": {"name": "r²SCAN, with Bader's analysis of the density", "program": "our DFT code", "known_error": "In our tests on over 100 crystals, our DFT code's and VASP's mean charges of an element differed by 0.01 e in the median, and by about 0.3 e at most, in perchlorates, where our DFT code's match a calculation with all the electrons."}, "notes": ["A Bader charge is not an oxidation state: in a salt it's usually smaller, and in an alloy it also counts how the atoms share the space.", "Our own script averages the atoms' charges, and gives any maximum of the density on a bond between two like atoms of a non-metal or metalloid to those atoms.", "Electrons between the atoms, as in an electride, count as an atom's unless the density has a maximum there.", "The values leave out spin–orbit coupling."], "values": {"mean_charges_e": {"V": 0.69, "W": -0.93, "Mo": -0.45}, "mean_basin_volumes_Å3": {"V": 10.4, "W": 19.5, "Mo": 17.1}}, "structure": {"cell": {"a": 6.123}, "sites": [["V", "8c", 0.25, 0.25, 0.25], ["W", "4a", 0, 0, 0], ["Mo", "4b", 0.5, 0.5, 0.5]], "relaxed_in": "r²SCAN", "starting_structure": "a calculated one from the Materials Project"}, "ground_state": {"method": "r²SCAN", "program": "our DFT code", "energy_above_hull_meV_per_atom": 10, "magnetic_order": "none"}, "run_times": {"this_property": ["Our DFT code, r²SCAN single point with Bader charges (4 atoms, 15×15×15 k-mesh): 11 s on 4 vCPUs (AMD EPYC)."]}}